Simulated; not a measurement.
{"formula": "PtB", "space_group": "I4/mmm", "property": "surface energy and work function", "of": {"face": "(1 1 2)", "termination": "B, with 2 Pt at 0.50 Å beneath it as cut"}, "method": {"name": "r²SCAN on a slab", "program": "dft", "known_error": "In our r²SCAN tests, work functions were 0.2 eV too low on average and up to 0.7 (37 faces of 16 crystals), and five elements' mean surface energies within 21% of measurement; compounds' are untested."}, "notes": ["The surface stress is rough: in our test on one face of a metal, it went from 0.8 to 1.9 N/m with the mesh and the thickness.", "The cut breaks 16.0 Pt–B (2.17 Å) and 8.0 Pt–Pt (2.70 Å) bonds per nm², for the two new faces together.", "The slab is bare and stoichiometric. A learned potential (PET-OMat) chose its cut and starting positions, from which r²SCAN relaxed it. A reconstruction may have been missed, and no other thickness was tried.", "The values leave out spin–orbit coupling."], "structure": {"cell": {"a": 3.817, "c": 7.508}, "sites": [["Pt", "4d", 0, 0.5, 0.25], ["B", "4e", 0, 0, 0.1137]], "relaxed_in": "r²SCAN", "starting_structure": "a calculated one from the Alexandria database", "slab": {"atoms": 28, "thickness_A": 15.3, "surface_cell": {"a": 4.62, "b": 5.4, "gamma": 90.0}}}, "values": {"surface_energy_J_per_m2": 1.73, "work_function_eV": 5.4, "tensile_surface_stress_averaged_over_directions_N_per_m": 0.9, "outer_atoms_move_out_from_slab_middle_A": {"B": -0.37}}, "ground_state": {"method": "r²SCAN", "program": "dft", "energy_above_hull_meV_per_atom": 0, "magnetic_order": "none"}, "run_times": {"this_property": ["The learned potential PET-OMat, first guess at the structure, which DFT may not use (4 atoms): 12 s on 4 vCPUs (AMD EPYC).", "The learned potential PET-OMat, screening and relaxations of candidate slabs, 3 runs (at most 112 atoms): from 24 s (1 face) to 2.4 min (12 faces) on 16 vCPUs (AMD EPYC), summing to 3.7 min.", "r²SCAN relaxation in a fixed cell, 3 runs (cell with vacuum, 5 steps): from 8 s (16 atoms, 100 k-points) to 27 s (28 atoms, 56 k-points) on 16 vCPUs, summing to 53 s.", "r²SCAN single point, 4 runs: from 19 s (16 atoms, 225 k-points, cell with vacuum) to 36 s (4 atoms, 3,960 k-points) on 4 vCPUs (AMD EPYC), summing to 1.8 min.", "r²SCAN single point, 2 runs (cell with vacuum): 16 s (20 atoms, 225 k-points) and 31 s (28 atoms, 132 k-points) on 16 vCPUs (AMD EPYC).", "Together these used 94 vCPU-minutes.", "These runs were for 3 cuts of its faces together."]}}